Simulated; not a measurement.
{"reaction": "[RhCl(PF3)2]2 → 2 RhCl(PF3)2", "what": "Splitting the dimer of chlorobis(trifluorophosphine)rhodium, in the gas", "ligands": {"PF3": "trifluorophosphine"}, "about": "Each species is calculated as one uncharged molecule in vacuum, in its lowest form found, whatever its form in a real solid, liquid or vapour. Molecules are chosen to fill series, and some have never been made.", "method": {"program": "The DFT code, in Gaussian basis sets, with all electrons and scalar relativity (X2C).", "structures": "Shapes, conformers and spins were searched with the learned potential OrbMol-v2. The lowest few of each spin were then relaxed in PBE0-D3(BJ), which also gave the harmonic vibrations. That used x2c-TZVPPall on C and H, and the energies' basis on other atoms.", "energies": "Single points on those structures, each with a search for lower electronic states, in x2c-TZVPPall (quadruple zeta from K on) with added diffuse functions, and with no counterpoise correction. Open shells are unrestricted, and so is a singlet where that lowers it. Each species has the spin that is lowest in ωB97M-V, which is the main method. ωB97M(2) is a double hybrid. Its second-order term can fail badly for a partly filled d shell, above all in the first row.", "thermal_terms": "An ideal gas at 1 bar, of rigid rotors with PBE0-D3(BJ)'s unscaled harmonic vibrations. The entropy of modes under about 100 cm⁻¹ is damped by Grimme's formula. Only one conformer counts, so entropies and free energies of floppy molecules are rough. All the methods share these terms, and the spin–orbit shift.", "charges_and_bond_orders": "Intrinsic charges and spin populations come from the DFT code's own form of intrinsic atomic orbitals, and bond orders are Wiberg–Mayer indices in similar orbitals.", "spin_orbit_coupling": "Its shift is that of self-consistent two-component PBE0, in a triple-zeta basis with spin–orbit core potentials on heavy atoms. A light degenerate radical has its first-order lowering instead, and a free F, Cl or Br atom has its hydride's shift plus that lowering (an atom's from the DFT code's built-in PBE atom)."}, "check_against_measurements": "This reaction counts as unchecked, as the check had too few cases like it. On 20 measured enthalpies of splitting dimers (halides of Li, Na, K, Al, Ga, In, Sn and Fe, and Al2Me6), ωB97M-V is off by a mean of 5 kJ/mol (3.1%), and passes the marks that were set beforehand.", "check_of_the_search": "Of 139 random reactions that were searched again, with 2.5 times the effort and other random starts, 0 of 263 species and 2 of 32 saddles came out over 4 kJ/mol lower. The largest fall in a barrier was 41 kJ/mol (13%). The reaction enthalpies moved by a mean of 0.1 kJ/mol (0.04%). That leaves out 1 whose repeat hadn't ended.", "products_less_reactants": {"enthalpy_at_298_K_kJ_per_mol": {"ωB97M-V": 252.3, "PBE0-D3(BJ)": 241.5, "r²SCAN-D4": 237.7, "ωB97M(2)": 269.5}, "agreement": "The 4 values agree on its sign. They span 32 kJ/mol, or 13% of ωB97M-V's.", "no_value": {"CCSD(T)": "A run failed, or lacked memory."}, "its_parts_kJ_per_mol": {"ωB97M-V electronic energy": 257.4, "spin–orbit shift": -0.1, "PBE0-D3(BJ) zero-point energy": -4.0, "heating to 298 K": -1.0}, "PBE0-D3(BJ)_entropy_at_298_K_J_per_mol_K": 222, "ωB97M-V_Gibbs_energy_at_1_bar_kJ_per_mol": {"298 K": 186, "500 K": 139, "700 K": 94}, "D3(BJ)_dispersion's_part_of_PBE0's_value_kJ_per_mol": 29.4}, "ceilings_on_the_rate": {"method": "A rough ceiling, as no path was searched: the equilibrium constant, times the rate at which the two products would rejoin if every collision of hard spheres 5 Å across did so, and at most kT/h. A barrier to rejoining, a change of spin or the need to line up makes the real rate lower, perhaps by powers of ten. It's the forward rate alone, in the high-pressure limit, so a small molecule at a reactor's pressure can be far slower, and a surface far faster. The rates aren't checked against measurements, and an error of 10 kJ/mol changes one 8-fold at 300 °C. The methods share their entropies, whose error can be tenfold too, and isn't in the spread.", "200 °C": {"log10_of_the_rate_per_s": {"ωB97M-V": -6.9, "PBE0-D3(BJ)": -5.7, "r²SCAN-D4": -5.3, "ωB97M(2)": -8.8}, "spread_across_methods_in_powers_of_ten": 3.5, "in_ωB97M-V": {"set_by": "the products' parting", "ΔH_kJ_per_mol": 249, "log10_of_the_prefactor_of_exp(−ΔH/RT)_per_s": 20.7}}, "300 °C": {"log10_of_the_rate_per_s": {"ωB97M-V": -2.0, "PBE0-D3(BJ)": -1.1, "r²SCAN-D4": -0.7, "ωB97M(2)": -3.6}, "spread_across_methods_in_powers_of_ten": 2.9, "in_ωB97M-V": {"set_by": "the products' parting", "ΔH_kJ_per_mol": 248, "log10_of_the_prefactor_of_exp(−ΔH/RT)_per_s": 20.5}}, "400 °C": {"log10_of_the_rate_per_s": {"ωB97M-V": 1.4, "PBE0-D3(BJ)": 2.2, "r²SCAN-D4": 2.5, "ωB97M(2)": 0.0}, "spread_across_methods_in_powers_of_ten": 2.5, "in_ωB97M-V": {"set_by": "the products' parting", "ΔH_kJ_per_mol": 246, "log10_of_the_prefactor_of_exp(−ΔH/RT)_per_s": 20.5}}}, "species": [{"species": "[RhCl(PF3)2]2", "name": "chlorobis(trifluorophosphine)rhodium dimer", "formula": "Cl2F12P4Rh2", "spin": "singlet", "spins_tried": ["singlet", "quintet"], "starts_relaxed": {"by the learned potential": 54, "by DFT, until clearly higher": 5}, "in_PBE0-D3(BJ)": {"bonds_to_the_centre": [{"ligand": "Cl", "count": 1, "binds": "bridging", "distances_Å": {"Rh–Cl": [2.374, 2.375]}, "sum_of_those_bonds'_orders": 0.65, "ligand's_intrinsic_charge_e": -0.42}, {"ligand": "PF3", "count": 4, "distances_Å": {"Rh–P": 2.128}, "bond_order": 0.89, "relaxed_force_constant_N_per_m": 269, "ligand's_intrinsic_charge_e": 0.23}, {"ligand": "Cl", "count": 1, "binds": "bridging", "distances_Å": {"Rh–Cl": [2.386, 2.387]}, "sum_of_those_bonds'_orders": 0.63, "ligand's_intrinsic_charge_e": -0.42}], "angles_degrees": {"Cl–Rh–Cl": [84], "Cl–Rh–P": [89, 94, 172, 178], "P–Rh–P": [93]}, "distance_between_the_centres_Å": 3.018, "bond_order_between_the_centres": 0.05, "centre's_charge_e": {"intrinsic": -0.04, "Bader": 0.15}, "dipole_moment_D": 0.85, "highest_filled_level_eV": -7.18, "orbital_gap_eV": 4.98, "zero_point_energy_kJ_per_mol": 126.4, "entropy_at_298_K_J_per_mol_K": 719, "strongest_harmonic_infrared_bands_[cm⁻¹,km/mol]": [[523, 261], [877, 410], [916, 931], [927, 1220], [952, 266]], "atoms_Å": "Rh 0.000 0.000 0.000; Cl 0.553 2.303 -0.168; F 0.636 -1.346 -2.822; P -0.211 -0.261 -2.101; F -1.603 -0.658 -2.669; F 0.091 0.934 -3.038; F 0.335 -2.888 1.265; P -0.602 -2.000 0.406; F -0.894 -3.010 -0.741; F -1.909 -2.192 1.220; Rh -0.989 2.334 1.637; Cl 0.195 0.388 2.347; F -3.493 3.080 3.528; P -2.332 2.078 3.267; F -1.745 2.023 4.701; F -3.151 0.761 3.304; F -3.525 3.893 0.509; P -2.033 4.044 0.920; F -2.185 5.285 1.843; F -1.512 4.760 -0.351"}}, {"species": "RhCl(PF3)2", "name": "chlorobis(trifluorophosphine)rhodium", "formula": "ClF6P2Rh", "spin": "singlet", "spins_tried": ["singlet", "triplet"], "starts_relaxed": {"by the learned potential": 22, "by DFT, until clearly higher": 5}, "in_PBE0-D3(BJ)": {"bonds_to_the_centre": [{"ligand": "Cl", "count": 1, "distances_Å": {"Rh–Cl": 2.232}, "bond_order": 0.53, "relaxed_force_constant_N_per_m": 220, "ligand's_intrinsic_charge_e": -0.52}, {"ligand": "PF3", "count": 1, "distances_Å": {"Rh–P": 2.078}, "bond_order": 1.05, "relaxed_force_constant_N_per_m": 330, "ligand's_intrinsic_charge_e": 0.33}, {"ligand": "PF3", "count": 1, "distances_Å": {"Rh–P": 2.137}, "bond_order": 0.85, "relaxed_force_constant_N_per_m": 255, "ligand's_intrinsic_charge_e": 0.17}], "angles_degrees": {"Cl–Rh–P": [103, 167], "P–Rh–P": [90]}, "centre's_charge_e": {"intrinsic": 0.02, "Bader": 0.12}, "dipole_moment_D": 2.61, "highest_filled_level_eV": -7.64, "orbital_gap_eV": 4.22, "zero_point_energy_kJ_per_mol": 61.2, "entropy_at_298_K_J_per_mol_K": 471, "strongest_harmonic_infrared_bands_[cm⁻¹,km/mol]": [[526, 139], [879, 335], [906, 288], [923, 203], [950, 587]], "atoms_Å": "Rh 0.000 0.000 0.000; Cl 1.912 0.069 1.149; F -2.802 0.098 1.449; P -1.390 0.734 1.360; F -1.816 2.218 1.246; F -1.007 0.699 2.853; F -2.513 0.942 -1.799; P -1.544 -0.226 -1.460; F -1.041 -0.548 -2.898; F -2.605 -1.353 -1.327"}}], "notes_on_the_results": {"remarks": ["The dimer is bridged by 2 Cl."]}, "run_times": ["search over shapes, conformers and spins, with the learned potential OrbMol-v2, 2 runs (10 to 20 atoms): 43 to 152 s each on 4 vCPUs (AMD EPYC).", "PBE0-D3(BJ) relaxations and vibrations, in the DFT code (20 atoms): 174 s on one H200.", "single points in four functionals, with PBE0's charges and bond orders, in the DFT code, 2 runs (20 atoms): 276 to 432 s each on 16 vCPUs (AMD EPYC).", "PBE0-D3(BJ) relaxation along soft imaginary modes, and vibrations, in the DFT code (20 atoms): 802 s on 16 vCPUs (AMD EPYC).", "PBE0-D3(BJ) relaxations and vibrations, in the DFT code (10 atoms): 603 s on 8 vCPUs (AMD EPYC).", "single points in four functionals, with PBE0's charges and bond orders, in the DFT code (10 atoms): 264 s on 8 vCPUs (Intel Xeon).", "PBE0 single points without and with spin–orbit coupling, in the DFT code (20 atoms): 78 s on 16 vCPUs (Intel Xeon).", "CCSD(T), not tried on CPUs once it had given no value on a GPU: 1 s on 4 vCPUs (Intel Xeon).", "PBE0 single points without and with spin–orbit coupling, in the DFT code (10 atoms): 29 s on 4 vCPUs (AMD EPYC).", "CCSD(T) in a triple-zeta basis, and MP2 in a quadruple-zeta one, in the DFT code (10 atoms): 421 s on 16 vCPUs (AMD EPYC)."]}